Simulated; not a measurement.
{"formula": "LaFeC2", "space_group": "Cc", "property": "Bader charges", "method": {"name": "r²SCAN, with Bader's analysis of the density", "program": "our DFT code", "known_error": "In our tests on over 100 crystals, our DFT code's and VASP's mean charges of an element differed by 0.01 e in the median, and by about 0.3 e at most, in perchlorates, where our DFT code's match a calculation with all the electrons."}, "notes": ["A Bader charge is not an oxidation state: in a salt it's usually smaller, and in an alloy it also counts how the atoms share the space.", "Our own script averages the atoms' charges, and gives any maximum of the density on a bond between two like atoms of a non-metal or metalloid to those atoms.", "Electrons between the atoms, as in an electride, count as an atom's unless the density has a maximum there.", "The remaining notes are on the crystal's structure and ground state.", "r²SCAN puts the magnetic metals Cr, Fe and Co too low in energy beside many of their compounds, so one that has been made can seem unstable, most of all where that element is among its competing phases.", "r²SCAN can give a metal moments that are too large, or that the real one lacks, and can choose the wrong order."], "caution": "The crystal's structure or ground state is in some doubt; see the notes after the results.", "structure": {"cell": {"a": 5.508, "b": 5.514, "c": 7.532, "beta": 102.38}, "sites": [["La", "4a", 0, 0.0785, 0], ["Fe", "4a", 0.0445, 0.4372, 0.7048], ["C", "4a", 0.3261, 0.184, 0.7823], ["C", "4a", 0.473, 0.0748, 0.9354]], "relaxed_in": "r²SCAN", "starting_structure": "a calculated one from the Open Quantum Materials Database"}, "values": {"mean_charges_e": {"La": 1.63, "Fe": 0.39, "C": -1.01}, "mean_basin_volumes_Å3": {"La": 19.6, "Fe": 13.2, "C": 11.5}}, "ground_state": {"method": "r²SCAN", "program": "our DFT code", "energy_above_hull_meV_per_atom": 41, "magnetic_order": "antiferromagnetic"}, "notes_on_the_results": {"notes": ["The remaining notes are on the crystal's structure and ground state.", "Another structure of this formula, one built by analogy in space group Amm2, lies 12 meV per atom below the crystal."]}, "run_times": {"this_property": ["Our DFT code, r²SCAN single point with Bader charges (8 atoms, 800 k-points, spin-polarised): 95 s on 16 vCPUs (AMD EPYC)."]}}